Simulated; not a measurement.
{"formula": "C8H15N3S", "space_group": "P-1", "property": "electric field gradients and quadrupole couplings", "method": {"name": "r²SCAN+rVV10", "program": "dft", "known_error": "In our tests on 74 crystals, 83 quadrupole couplings of various elements lay typically 10% from the measured ones, and within 25% four times in five, though small ones can be far off."}, "notes": ["The gradients are for atoms at rest. Vzz is the tensor's principal value of largest size. A coupling is the size of eQVzz/h, for the isotope's tabulated quadrupole moment Q (Stone, IAEA, INDC(NDS)-0833, 2021). A site's number counts its element's sites in the structure's order.", "Our tests had no ²H, and no ¹⁴N in a molecule. Where water or a CH₃, NH₃ or NH₄ group turns, a measured coupling is an average, and can be far smaller.", "The remaining notes are on the crystal's structure and ground state.", "In a crystal of molecules, the gap in r²SCAN+rVV10 was typically 35 to 45% narrower than by G₀W₀ in our tests."], "caution": "Some of these results are doubtful; see the notes after them.", "structure": {"cell": {"a": 5.858, "b": 7.961, "c": 10.659, "alpha": 82.79, "beta": 88.25, "gamma": 69.46}, "sites": [["C", "2i", 0.036, 0.3728, 0.2632], ["C", "2i", 0.0648, 0.7324, 0.9326], ["C", "2i", 0.1085, 0.7206, 0.4107], ["C", "2i", 0.1645, 0.6503, 0.8105], ["C", "2i", 0.1555, 0.0943, 0.0928], ["C", "2i", 0.2654, 0.2113, 0.2834], ["C", "2i", 0.3569, 0.1282, 0.161], ["C", "2i", 0.386, 0.4785, 0.8356], ["H", "2i", 0.0148, 0.6332, 0.9978], ["H", "2i", 0.1014, -0.0091, 0.1509], ["H", "2i", 0.1654, 0.0413, 0.5753], ["H", "2i", 0.2106, 0.7575, 0.9799], ["H", "2i", 0.2189, 0.7524, 0.7502], ["H", "2i", 0.2448, 0.2063, 0.6414], ["H", "2i", 0.2231, 0.0412, 0.0038], ["H", "2i", 0.2247, 0.1089, 0.3502], ["H", "2i", 0.3277, 0.4613, 0.4001], ["H", "2i", 0.3408, 0.3768, 0.9], ["H", "2i", 0.4105, 0.2415, 0.3268], ["H", "2i", 0.4251, 0.2198, 0.0986], ["H", "2i", 0.4519, 0.4191, 0.7489], ["H", "2i", 0.5115, 0.0024, 0.1836], ["H", "2i", 0.533, 0.5068, 0.8791], ["N", "2i", 0.011, 0.4744, 0.6949], ["N", "2i", 0.1163, 0.161, 0.6122], ["N", "2i", 0.1608, 0.5555, 0.374], ["S", "2i", 0.3297, 0.7728, 0.4788]], "relaxed_in": "r²SCAN+rVV10", "starting_structure": "a measured one from the Crystallography Open Database"}, "values": {"sites": {"C1": {"Vzz_1e21_V_per_m2": 2.98, "asymmetry": 0.4}, "C2": {"Vzz_1e21_V_per_m2": -0.51, "asymmetry": 0.96}, "C3": {"Vzz_1e21_V_per_m2": 2.67, "asymmetry": 0.49}, "C4": {"Vzz_1e21_V_per_m2": 0.49, "asymmetry": 0.9}, "C5": {"Vzz_1e21_V_per_m2": -0.39, "asymmetry": 0.52}, "C6": {"Vzz_1e21_V_per_m2": -0.64, "asymmetry": 0.96}, "C7": {"Vzz_1e21_V_per_m2": 0.66, "asymmetry": 0.56}, "C8": {"Vzz_1e21_V_per_m2": 0.67, "asymmetry": 0.88}, "H1": {"Vzz_1e21_V_per_m2": 2.71, "asymmetry": 0.02, "isotope": "2H", "quadrupole_coupling_size_MHz": 0.187, "highest_NQR_line_MHz": 0.142}, "H2": {"Vzz_1e21_V_per_m2": 2.68, "asymmetry": 0.01, "isotope": "2H", "quadrupole_coupling_size_MHz": 0.185, "highest_NQR_line_MHz": 0.14}, "H3": {"Vzz_1e21_V_per_m2": 3.17, "asymmetry": 0.18, "isotope": "2H", "quadrupole_coupling_size_MHz": 0.219, "highest_NQR_line_MHz": 0.174}, "H4": {"Vzz_1e21_V_per_m2": 2.77, "asymmetry": 0.02, "isotope": "2H", "quadrupole_coupling_size_MHz": 0.191, "highest_NQR_line_MHz": 0.144}, "H5": {"Vzz_1e21_V_per_m2": 2.6, "asymmetry": 0.03, "isotope": "2H", "quadrupole_coupling_size_MHz": 0.18, "highest_NQR_line_MHz": 0.136}, "H6": {"Vzz_1e21_V_per_m2": 3.49, "asymmetry": 0.15, "isotope": "2H", "quadrupole_coupling_size_MHz": 0.241, "highest_NQR_line_MHz": 0.19}, "H7": {"Vzz_1e21_V_per_m2": 2.77, "asymmetry": 0.01, "isotope": "2H", "quadrupole_coupling_size_MHz": 0.191, "highest_NQR_line_MHz": 0.144}, "H8": {"Vzz_1e21_V_per_m2": 2.58, "asymmetry": 0.01, "isotope": "2H", "quadrupole_coupling_size_MHz": 0.178, "highest_NQR_line_MHz": 0.134}, "H9": {"Vzz_1e21_V_per_m2": 3.15, "asymmetry": 0.21, "isotope": "2H", "quadrupole_coupling_size_MHz": 0.218, "highest_NQR_line_MHz": 0.174}, "H10": {"Vzz_1e21_V_per_m2": 2.81, "asymmetry": 0.03, "isotope": "2H", "quadrupole_coupling_size_MHz": 0.194, "highest_NQR_line_MHz": 0.147}, "H11": {"Vzz_1e21_V_per_m2": 2.75, "asymmetry": 0.06, "isotope": "2H", "quadrupole_coupling_size_MHz": 0.19, "highest_NQR_line_MHz": 0.146}, "H12": {"Vzz_1e21_V_per_m2": 2.73, "asymmetry": 0.02, "isotope": "2H", "quadrupole_coupling_size_MHz": 0.189, "highest_NQR_line_MHz": 0.142}, "H13": {"Vzz_1e21_V_per_m2": 2.79, "asymmetry": 0.02, "isotope": "2H", "quadrupole_coupling_size_MHz": 0.193, "highest_NQR_line_MHz": 0.146}, "H14": {"Vzz_1e21_V_per_m2": 2.75, "asymmetry": 0.03, "isotope": "2H", "quadrupole_coupling_size_MHz": 0.19, "highest_NQR_line_MHz": 0.144}, "H15": {"Vzz_1e21_V_per_m2": 2.82, "asymmetry": 0.03, "isotope": "2H", "quadrupole_coupling_size_MHz": 0.195, "highest_NQR_line_MHz": 0.147}, "N1": {"Vzz_1e21_V_per_m2": -10.4, "asymmetry": 0.56, "Vzz_axis": "at 43° to its shortest bond (to C)", "isotope": "14N", "quadrupole_coupling_size_MHz": 5.15, "highest_NQR_line_MHz": 4.58}, "N2": {"Vzz_1e21_V_per_m2": -6.93, "asymmetry": 0.37, "Vzz_axis": "at 85° to the line to its nearest atom, an H", "isotope": "14N", "quadrupole_coupling_size_MHz": 3.42, "highest_NQR_line_MHz": 2.89}, "N3": {"Vzz_1e21_V_per_m2": -9.18, "asymmetry": 0.53, "Vzz_axis": "at 90° to the line to its nearest atom, an H", "isotope": "14N", "quadrupole_coupling_size_MHz": 4.54, "highest_NQR_line_MHz": 4.01}, "S": {"Vzz_1e21_V_per_m2": 21.6, "asymmetry": 0.43, "isotope": "33S", "quadrupole_coupling_size_MHz": 36.3, "highest_NQR_line_MHz": 18.7}}}, "ground_state": {"method": "r²SCAN+rVV10", "program": "dft", "energy_above_hull_meV_per_atom": 135, "magnetic_order": "none"}, "notes_on_the_results": {"notes": ["By Löwdin's projections, N1's p orbital along the axis of Vzz holds 1.58 electrons, and the two across it 1.11 each on average; N2's p orbital along the axis of Vzz holds 1.64 electrons, and the two across it 1.29 each on average; N3's p orbital along the axis of Vzz holds 1.59 electrons, and the two across it 1.18 each on average. These counts move charge from anions to cations, so they compare only between sites with like neighbours, and to about 0.03 electron. In our tests such counts followed large changes of a gradient, but not always those of about 10%.", "Where the asymmetry is near 1, Vzz's sign and axis say little.", "The remaining notes are on the crystal's structure and ground state.", "Its volume ends 6% smaller than in the measured structure from which it began. The calculation leaves out thermal and zero-point expansion."]}, "run_times": {"this_property": ["r²SCAN+rVV10 single point with electric field gradients (54 atoms, 96 k-points): 27 s on 16 vCPUs (Intel Xeon).", "r²SCAN+rVV10 single point (54 atoms, 96 k-points): 38 s on 16 vCPUs (Intel Xeon).", "Together these used 17 vCPU-minutes."]}}